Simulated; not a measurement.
{"formula": "CoUSe3", "space_group": "Pnma", "property": "plasma frequency and Fermi velocity", "method": {"name": "r²SCAN", "program": "The DFT code and BoltzTraP2 26.3.1", "known_error": "In our tests on 28 metals, its plasma frequencies missed the measured ones by 13% in the median and were mostly too high, most of all in the magnets Fe and FeSn, at 1.7 and 2.6 times the measured."}, "notes": ["BoltzTraP2 interpolated the bands from 240 irreducible k-points. The sums over the Fermi surface are at 300 K, without spin–orbit coupling. The plasma frequency is Drude's, unscreened. All electrons are taken to have one mean free path λ, which isn't calculated. Correlations that make electrons heavier are left out.", "In reality an actinide's 5f bands are much changed by spin–orbit coupling and by correlation, which are left out, so these figures are only a rough guide wherever those bands reach the Fermi level.", "These are the figures of the magnetic order that is given, and can change much with that order.", "The remaining notes are on the crystal's structure and ground state.", "A partly filled 5f shell has several states in r²SCAN, and a calculation can end in one that is up to 0.1 eV per atom above the lowest, with another gap and another ranking of the magnetic orders.", "The ground state's moments on uranium are the spins alone, without the orbital moments that spin–orbit coupling brings. The real moments on uranium, and their order, may be quite different, or they may vanish.", "r²SCAN puts the filled 5f levels of uranium too high and the empty ones too low, which can close a gap, and then makes its magnetic order unreliable.", "Without a U, r²SCAN can turn an insulating sulfide or selenide with moments into a metal, as r²SCAN did GaV₄S₈ in our tests, though most such metals had no gap in HSE06 either.", "r²SCAN can give a metal moments that are too large, or that the real one lacks, and can choose the wrong order."], "caution": "Some of these results are doubtful; see the notes after them.", "structure": {"cell": {"a": 7.344, "b": 9.082, "c": 6.266}, "sites": [["Co", "4a", 0, 0, 0], ["U", "4c", 0.1279, 0.25, 0.4346], ["Se", "4c", 0.4701, 0.25, 0.6378], ["Se", "8d", 0.1719, 0.5522, 0.6672]], "relaxed_in": "r²SCAN", "starting_structure": "a calculated one from the Materials Project"}, "values": {"plasma_frequency_eV": 0.89, "rms_fermi_velocity_1e5_m_per_s": 1.49, "resistivity_times_mean_free_path_1e-16_ohm_m2": 99.8, "lowest_plasma_frequency_eV": 0.74, "highest_plasma_frequency_eV": 0.97, "resistivity_times_mean_free_path_along_best_axis_1e-16_ohm_m2": 83.1, "resistivity_times_mean_free_path_along_worst_axis_1e-16_ohm_m2": 141, "spin_polarisation_of_current_percent": 100}, "ground_state": {"method": "r²SCAN", "program": "dft", "energy_above_hull_meV_per_atom": 27, "magnetic_order": "ferromagnetic"}, "notes_on_the_results": {"notes": ["The plasma frequency is 0.97 eV along c, 0.95 along a and 0.74 along b, with a root mean square of 0.89.", "The resistivity times λ is 83.1 × 10⁻¹⁶ Ω m² along c, 91.6 along a and 141 along b, with a harmonic mean of 99.8.", "The mean plasma frequency is 0.89 eV for the majority spin and 0.00 eV for the minority spin, which add in squares. In these sums the two spins have 0.29 and 0.00 states per eV and atom. With one relaxation time, the current's spin polarisation is 100%, in favour of the majority spin.", "In this method it has few carriers, whose number rests on a slight overlap of the bands, so these figures are only rough.", "The remaining notes are on the crystal's structure and ground state.", "Learned potentials relaxed some other structures of this formula and put them higher, and DFT didn't calculate them, so one may still be lower."]}, "run_times": {"this_property": ["r²SCAN single point with band energies, 5 runs (20 atoms, 240 k-points, spin-polarised): from 69 s (bands at 42 k-points) to 2.8 min (bands at 320 k-points) on 16 vCPUs (AMD EPYC), summing to 10 min.", "BoltzTraP2, band interpolation and Boltzmann transport, 3 runs (20 atoms, 16 bands): from 3 s (42 irreducible k-points) to 4 s (105 irreducible k-points) on 4 vCPUs (AMD EPYC), summing to 10 s.", "Together these used 2.7 vCPU-hours."]}}